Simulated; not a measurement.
{"formula": "Li2CoCr2O6", "space_group": "C2/m", "property": "plasma frequency and Fermi velocity", "method": {"name": "r²SCAN+U (U = 2.3 eV on Co and 1 eV on Cr)", "program": "The DFT code and BoltzTraP2 26.3.1", "known_error": "In our tests on 28 metals, its plasma frequencies missed the measured ones by 13% in the median and were mostly too high, most of all in the magnets Fe and FeSn, at 1.7 and 2.6 times the measured."}, "notes": ["BoltzTraP2 interpolated the bands from 1453 irreducible k-points. The sums over the Fermi surface are at 300 K, without spin–orbit coupling. The plasma frequency is Drude's, unscreened. All electrons are taken to have one mean free path λ, which isn't calculated. Correlations that make electrons heavier are left out.", "These figures depend on the U, and this method can leave a real Mott insulator metallic.", "These are the figures of the magnetic order that is given, and can change much with that order.", "The remaining notes are on the crystal's structure and ground state.", "r²SCAN+U can choose the wrong magnetic order, or give one to a crystal that really has none."], "caution": "The crystal's structure or ground state is in some doubt; see the notes after the results.", "values": {"plasma_frequency_eV": 1.11, "rms_fermi_velocity_1e5_m_per_s": 1.44, "resistivity_times_mean_free_path_1e-16_ohm_m2": 63.4, "lowest_plasma_frequency_eV": 0.42, "highest_plasma_frequency_eV": 1.78, "resistivity_times_mean_free_path_along_best_axis_1e-16_ohm_m2": 24.7, "resistivity_times_mean_free_path_along_worst_axis_1e-16_ohm_m2": 390, "spin_polarisation_of_current_percent": 100}, "structure": {"cell": {"a": 12.614, "b": 2.873, "c": 5.808, "beta": 104.84}, "sites": [["Li", "4i", 0.3474, 0, 0.1855], ["Co", "2a", 0, 0, 0], ["Cr", "4i", 0.3392, 0, 0.6662], ["O", "4i", 0.1579, 0, 0.1001], ["O", "4i", 0.1765, 0, 0.5689], ["O", "4i", 0.4934, 0, 0.7817]], "relaxed_in": "r²SCAN+U (U = 2.3 eV on Co and 1 eV on Cr)", "starting_structure": "a calculated one from the Materials Project"}, "ground_state": {"method": "r²SCAN+U", "program": "dft", "energy_above_hull_meV_per_atom": 75, "magnetic_order": "ferromagnetic", "kind_of_order_is_decided_in_this_method": false}, "notes_on_the_results": {"notes": ["The plasma frequency is 1.78 eV along b, 0.60 at 28° from [101] and 0.42 at 14° from [10−1], with a root mean square of 1.11.", "The resistivity times λ is 24.7 × 10⁻¹⁶ Ω m² along b, 232 at 17° from [101] and 390 at 25° from [10−1], with a harmonic mean of 63.4.", "The mean plasma frequency is 1.11 eV for the majority spin and 0.00 eV for the minority spin, which add in squares. In these sums the two spins have 0.21 and 0.00 states per eV and atom. With one relaxation time, the current's spin polarisation is 100%, in favour of the majority spin.", "The remaining notes are on the crystal's structure and ground state.", "The magnetic order is undecided, since the lowest states are too close to rank with confidence.", "The ground state's Fermi level lies about 0.5 eV below a gap of about 2.1 eV, with 1 hole between them for every 11 atoms.", "The crystal comes out as a metal with its U, which suits insulators: a U favours moments, and an order of charges or orbitals that would open a gap can be missed."]}, "run_times": {"this_property": ["r²SCAN+U single point with band energies, 6 runs (11 atoms, 960 k-points, spin-polarised): from 35 s (bands at 726 k-points) to 62 s (bands at 320 k-points) on 16 vCPUs (Intel Xeon), summing to 5.2 min.", "BoltzTraP2, band interpolation and Boltzmann transport, 3 runs (11 atoms, 4 bands): from 4 s (205 irreducible k-points) to 10 s (1,453 irreducible k-points) on 4 vCPUs (Intel Xeon), summing to 19 s.", "Together these used 85 vCPU-minutes."]}}